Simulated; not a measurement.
{"fragment": "F", "formula": "F", "covered_by": "Si*, 24 in the cell, or 15.7 a nm²", "face": "TaSi₂(10-12)", "about": "Part of a network of reactions for the thermal atomic layer deposition of TaSi2 on itself. The slab was cut from the crystal at rev-vdW-DF2's lattice (a = 4.800, c = 6.586 Å), and is 7.6 Å thick, with its lowest 52% of atoms held and Si outermost. In rev-vdW-DF2 it had the lowest surface energy of 24 endings of 6 low-index faces that aren't polar, each in its smallest cell, at chemical potentials midway between those of the film's equilibria with its two neighbouring solids. In rev-vdW-DF2's tests of this slab with Cl, CO and an adatom, a finer k-mesh than the energies' moved an energy of adsorption by up to 0.009 eV (0.6%), a wider cell (where the site was the same) by 0.01 eV (0.7%), and more held layers by 0.06 eV (3.8%), where the percentages are of those energies' mean size.", "method": "Plane-wave PAW DFT in our DFT code. rev-vdW-DF2 made the structures and vibrations, from starts that learned potentials proposed, and r²SCAN+rVV10, optB88-vdW and RPBE are single points on those structures. optB88-vdW is close kin to rev-vdW-DF2, so their agreement shows little. RPBE has no dispersion, so it binds large fragments too weakly, to the slab and to each other. A star marks what is adsorbed. Energies are electronic, with no zero-point energy unless they say so. PET-MAD ran with D3 dispersion. The slab is Ta27Si60, with its lowest 45 atoms held, in a cell of 1.53 nm² by 25 Å, with a dipole correction. Its k-mesh is 2×2 shifted for structures and 3×3 shifted for energies, which are extrapolated from a Gaussian smearing of 0.2 eV. Each energy had a search for lower electronic states. rev-vdW-DF2's also tested for a magnet, and the other methods have spin only where it found one. In a bond or a structure the slab's atoms are marked (s) and the layer's (l), and z is from the slab's highest atom under the layer alone. Atoms count as bonded within 1.22 times the sum of their covalent radii plus 0.1 Å, and hollows of different stacking aren't told apart. Wavenumbers are with the slab held still, so by the reduced mass the stretch of a bond to one of its atoms is too low, by up to about half where that atom is much the lighter. The layer is held still too, so the stretch of a heavy atom's bond to one of its light atoms can be several times too low. The layer serves as the surface. Its atoms stay near their places in the lowest arrangement found in which all touch the slab, and none of the slab's moves by over about 1.8 Å. Each energy is taken against that layer alone. Whatever the equation names is added to the whole layer. Whether such a layer would form, or last at a process's temperature, isn't tested here.", "the_layer_alone_in_rev-vdW-DF2": {"copies_by_their_bonds": {"Si to 1 Si": 7, "Si to 1 Si and 1 Ta": 4, "Si to 2 Si and 1 Ta": 4, "Si to 3 Si and 1 Ta": 3, "no bond to the slab": 2, "Si to 1 Si and 2 Ta": 2, "Si to 3 Si and 2 Ta": 1, "Si to 2 Si and 2 Ta": 1}, "contacts_of_bonding_length_between_copies": {"Si–Si": 36}, "it_rebuilds_the_face": "It moves atoms of the slab by up to about 1.6 Å."}, "known_errors": ["Against 9 binding energies of H, O and small molecules on Ru, Rh and Ir, derived from measurements, the mean absolute error was 0.33 eV (29% of the mean size) in rev-vdW-DF2, 0.49 (43%) in r²SCAN+rVV10, 0.33 (29%) in optB88-vdW and 0.29 (25%) in RPBE. In rev-vdW-DF2, all of them were too strong. RPBE's error is mostly that of NH₃ and two alkanes, which it binds too weakly or not at all. In rev-vdW-DF2, 7 differences between them of over 0.2 eV (0.61 on average) were 25% off, and 100% had the right sign. So rev-vdW-DF2 missed our pass mark (0.2 eV and 25%, with differences under 50% off and 85% right in sign). Trends between faces are barely tested. No measured case had a halogen, a precursor or a large ligand, or was on Mo or a compound.", "That check is of clean faces. Among spectators only two values were checked, water's binding among O on Ru and CO's barrier to burning among O on Rh (with 0.44 of a layer, against the measured 0.5), and the mean absolute error was 0.18 eV (20% of the mean size) in rev-vdW-DF2, 0.33 (37%) in r²SCAN+rVV10, 0.18 (21%) in optB88-vdW and 0.27 (30%) in RPBE. These are too few for a pass.", "A lower arrangement may exist. A fragment that is no step's reactant has seldom had such a start.", "Of 161 random states and tops on covered faces, a search twice as long from another seed found one lower by over 0.1 eV for 29 (18%), by 1.12 eV at most, and only a higher one for 25. It found one for 1 of the 2 that had none.", "In 14 random cases with no spin in the narrower cells, VASP's r²SCAN+rVV10 gave the saddles' heights over their two ends within 0.008 eV of this program's on average (1.0% of their mean size), and 0.04 eV at worst."], "search": "The learned potential PET-MAD relaxed 32 starts. Another learned potential relaxed the lowest again, with more starts. DFT relaxed 3 of the proposed structures.", "reaction": "F(g) → F*", "its_energy_eV": {"covered": {"rev-vdW-DF2": -5.52, "r²SCAN+rVV10": -5.49, "optB88-vdW": -5.5, "RPBE": -5.1, "range": "0.42 eV, 8% of their mean size (0.03 eV without RPBE)", "signs": "agree"}, "clean": {"rev-vdW-DF2": -5.09, "r²SCAN+rVV10": -4.93, "optB88-vdW": -5.09, "RPBE": -4.71}}, "rise_from_the_clean_face_eV": {"rev-vdW-DF2": -0.43, "r²SCAN+rVV10": -0.56, "optB88-vdW": -0.42, "RPBE": -0.4, "range": "0.16 eV, 35% of their mean size (0.14 eV without RPBE)", "signs": "agree"}, "in_rev-vdW-DF2": {"bonded": "F to 1 Si", "bonded_on_the_clean_face": "F to 1 Si", "bonds_to_the_slab_Å": {"F1–Si(l)": [1.62]}, "bader_charge_e": -0.86, "work_function_eV": {"the_layer_alone": 4.69, "with_it": 4.79}, "structure_Å": "F1 0.00 0.00 3.81; Si(l) 0.37 -0.36 2.27"}, "doubts": ["Some of these results are doubtful; see the notes after them."], "notes_on_the_results": {"doubts": ["The layer itself may not last. In rev-vdW-DF2 a structure of it in which a copy rose out of contact with the slab lay 0.34 eV lower, and was set aside."]}, "run_times": ["a search for a fragment's layers with the learned potential PET-MAD (120 atoms): 3,167 s on 16 vCPUs (AMD EPYC).", "anneals by molecular dynamics, and relaxations with a learned potential, and not DFT (111 atoms): 125 s on one shared H100.", "relaxations with a learned potential, and not DFT, 2 runs (111 to 112 atoms): 2 to 4 s each on one shared H100.", "rev-vdW-DF2 relaxation of a slab in our DFT code, 8 runs (111 to 112 atoms): 98 to 219 s each on 16 vCPUs (AMD EPYC, Intel Xeon).", "rev-vdW-DF2 single point on a slab in our DFT code, with a search for lower electronic states, 4 runs (111 to 112 atoms): 102 to 1,010 s each on 16 vCPUs (AMD EPYC, Intel Xeon).", "a search for a fragment's poses with the learned potential PET-MAD (112 atoms): 180 s on 16 vCPUs (Intel Xeon).", "r²SCAN+rVV10 single point on a slab in our DFT code, with a search for lower electronic states, 2 runs (111 to 112 atoms): 198 to 335 s each on 16 vCPUs (AMD EPYC, Intel Xeon).", "optB88-vdW single point on a slab in our DFT code, with a search for lower electronic states, 2 runs (111 to 112 atoms): 75 to 78 s each on 16 vCPUs (AMD EPYC).", "RPBE single point on a slab in our DFT code, with a search for lower electronic states, 2 runs (111 to 112 atoms): 63 to 93 s each on 16 vCPUs (AMD EPYC, Intel Xeon).", "rev-vdW-DF2 force constants of an adsorbate by finite differences in our DFT code (112 atoms): 461 s on 16 vCPUs (Intel Xeon)."]}